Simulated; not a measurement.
{"formula": "Ba4HfIr3O12", "space_group": "R-3m", "property": "Mössbauer parameters", "of": {"nucleus": "193Ir"}, "method": {"name": "r²SCAN", "program": "dft", "known_error": "These runs use the DFT code's usual PAW data, as the ground state did."}, "notes": ["The hyperfine field rests on the calculated magnetic order, leaves out its orbital and dipolar parts, which can be as large, and isn't given as a value. It has hardly been tested at this nucleus, and may be several times off.", "Spin–orbit coupling is left out, which can move the gradients at and beside Hf and Ir. In our tests it moved some heavy elements' by next to nothing, and Bi's in Bi₂Se₃ by over half.", "The gradients are those of the magnetic state, whose order, uneven filling of the orbitals or slight distortion can give a site a gradient or an asymmetry that the structure's symmetry forbids.", "The remaining notes are on the crystal's structure and ground state.", "Without a U, r²SCAN can turn an insulating oxide or halide with moments into a metal.", "r²SCAN can give a metal moments that are too large, or that the real one lacks, and can choose the wrong order."], "values": {"sites": {"Ir1": {"isomer_shift_mm_per_s": -0.75, "quadrupole_splitting_mm_per_s": 4.91, "Vzz_1e21_V_per_m2": 31.9, "asymmetry": 0, "Vzz_axis": "along c", "contact_hyperfine_field_T": null}, "Ir2": {"isomer_shift_mm_per_s": -1.02, "quadrupole_splitting_mm_per_s": 2.96, "Vzz_1e21_V_per_m2": 19.2, "asymmetry": 0, "Vzz_axis": "along c", "contact_hyperfine_field_T": null}}, "mean_isomer_shift_mm_per_s": -0.93}, "structure": {"cell": {"a": 5.809, "c": 28.84}, "sites": [["Ba", "6c", 0, 0, 0.1285], ["Ba", "6c", 0, 0, 0.2867], ["Hf", "3a", 0, 0, 0], ["Ir", "3b", 0, 0, 0.5], ["Ir", "6c", 0, 0, 0.4128], ["O", "18h", 0.1586, 0.8414, 0.4569], ["O", "18h", 0.1644, 0.8356, 0.626]], "relaxed_in": "r²SCAN", "starting_structure": "a guess, made by putting other elements into another crystal's structure, and relaxing or resizing it with learned potentials"}, "ground_state": {"method": "r²SCAN", "program": "dft", "energy_above_hull_meV_per_atom": 0, "magnetic_order": "ferromagnetic", "kind_of_order_is_decided_in_this_method": false}, "notes_on_the_results": {"notes": ["The parameters are for atoms at rest. Velocities are for the γ ray of 73 keV. The splitting has the sign of eQVzz, for the ground level's tabulated quadrupole moment Q of +751 mb (Stone, IAEA, INDC(NDS)-0833, 2021). A site's number counts its element's sites in the structure's order.", "At Ir1 the calculation gives a contact hyperfine field of −4.8 T, counted as positive along the crystal's net spin moment.", "At Ir2 the calculation gives a contact hyperfine field of −8.4 T, counted as positive along the crystal's net spin moment.", "By Löwdin's projections in the DFT code, Ir1's d orbitals hold 7.08 electrons, and dxy + dx²−y² − (dxz + dyz)/2 − dz² is +0.49, with z along the axis of Vzz; Ir2's d orbitals hold 7.06 electrons, and dxy + dx²−y² − (dxz + dyz)/2 − dz² is +0.25, with z along the axis of Vzz. These counts move charge from anions to cations, so they compare only between sites with like neighbours, and to about 0.03 electron. A positive imbalance makes Vzz more positive, but uneven p orbitals, which aren't counted, often outweigh it.", "The isomer shift is against Ir metal, from the density at the nucleus by a straight line that is fitted to the measured shifts of 7 sites. So few sites make the known error itself unsure, and five of them are complex ions, which we calculated in salts of our own choice.", "The remaining notes are on the crystal's structure and ground state.", "The ground state's Fermi level lies about 0.2 eV below a gap of about 0.3 eV, with 1 hole between them for every 20 atoms."]}, "run_times": {"this_property": ["r²SCAN single point with electric field gradients (20 atoms, 864 k-points, spin-polarised): 89 s on 16 vCPUs (Intel Xeon).", "r²SCAN single point with electric field gradients on a coarser k-mesh as a check (20 atoms, 392 k-points, spin-polarised): 1.9 min on 4 vCPUs (Intel Xeon).", "r²SCAN single point (20 atoms, 392 k-points, spin-polarised): 47 s on 16 vCPUs (AMD EPYC).", "Together these used 44 vCPU-minutes."]}}